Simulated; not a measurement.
{"formula": "Y2(CO3)3", "space_group": "I2_13", "property": "surface energy and band edges", "of": {"face": "(1 1 1)", "terminations": ["3 O, with 3 O at 0.47 Å, 3 O at 0.64 Å and 3 C at 0.74 Å beneath it as cut", "3 O, with 3 O at 0.44 Å and YC3O3 at 0.71 Å beneath it as cut"]}, "method": {"name": "r²SCAN on a slab, with HSE06 for the band edges that are marked so", "program": "dft", "known_error": "In our tests on ten faces, ionisation energies were on average 0.4 eV off in HSE06 and 0.8 in r²SCAN, and up to 1.1 and 1.7 too low (MgO), and seven faces' affinities 0.3 and 0.4 eV off on average, and up to 0.9 and 1.2; the surface energy is untested."}, "notes": ["The band edges are the crystal's own, and leave out the face's states in the gap, which either side may hold.", "The cut breaks 12.5 Y–O (2.35 to 2.55 Å) bonds per nm², for the two new faces together.", "The slab's two sides differ, so its energy and stress are their means, and any pair of numbers is in the order of the terminations.", "The slab is bare and stoichiometric. A learned potential (PET-OMat) chose its cut and starting positions, from which r²SCAN relaxed it, with its middle held. A reconstruction may have been missed.", "The remaining notes are on the crystal's structure and ground state.", "The gap in r²SCAN is typically 20 to 30% too narrow, by our tests."], "caution": "Some of these results are doubtful; see the notes after them.", "values": {"mean_surface_energy_J_per_m2": 0.63, "ionisation_energy_eV": [8.12, 8.46], "electron_affinity_eV": [1.67, 2.01], "ionisation_energy_hse06_eV": [9.02, 9.37], "electron_affinity_hse06_eV": [1.29, 1.64], "filled_surface_states_above_valence_top_eV": 1.23, "empty_surface_states_below_conduction_bottom_eV": 0.35, "mean_tensile_surface_stress_averaged_over_directions_N_per_m": 0.7, "outer_atoms_move_out_from_slab_middle_A": [{"O": -0.18}, {"O": -0.06}]}, "structure": {"cell": {"a": 9.12}, "sites": [["Y", "8a", 0.0281, 0.0281, 0.0281], ["C", "12b", 0.3371, 0, 0.25], ["O", "12b", 0.4778, 0, 0.25], ["O", "24c", 0.0032, 0.3723, 0.2694]], "relaxed_in": "r²SCAN", "starting_structure": "a guess, made by putting other elements into another crystal's structure, and relaxing or resizing it with learned potentials", "slab": {"atoms": 168, "thickness_A": 15.8, "surface_cell": {"a": 12.9, "b": 12.9, "gamma": 60.0}}}, "ground_state": {"method": "r²SCAN", "program": "dft", "energy_above_hull_meV_per_atom": 0, "magnetic_order": "none"}, "notes_on_the_results": {"notes": ["The gap is wider than any in our tests, so the band edges may be off by more than in those."]}, "run_times": {"this_property": ["The learned potential PET-OMat, first guess at the structure, which DFT may not use (28 atoms): 9 s on 4 vCPUs (AMD EPYC).", "The learned potential PET-OMat, screening and relaxations of candidate slabs, 5 runs: from 2.5 min to 9.9 min (both of those: at most 128 atoms, 1 face) on 16 vCPUs, summing to 32 min.", "r²SCAN single point, 17 runs: from 11 s (28 atoms, 42 k-points) to 7.5 min (168 atoms, 28 k-points, cell with vacuum) on 16 vCPUs (AMD EPYC), summing to 37 min.", "r²SCAN single point, 2 runs (28 atoms): 13 s (54 k-points) and 15 s (40 k-points) on 4 vCPUs (Intel Xeon).", "r²SCAN relaxation in a fixed cell, 4 runs (cell with vacuum): from 40 s (112 atoms, 4 k-points, 6 steps) to 4.9 min (168 atoms, 6 k-points, 12 steps) on 16 vCPUs (AMD EPYC), summing to 9.4 min.", "r²SCAN single point with band energies, 2 runs (168 atoms, cell with vacuum): 1.7 min (4 k-points, bands at 6 k-points) and 4.9 min (6 k-points, bands at 17 k-points) on 16 vCPUs (AMD EPYC).", "r²SCAN single point with band energies (28 atoms, 3×3×3 k-mesh, bands at 1 k-point): 9 s on 4 vCPUs (Intel Xeon).", "HSE06 single point with band energies (28 atoms, 3×3×3 k-mesh, bands at 3 k-points): 23 s on 16 vCPUs (AMD EPYC).", "HSE06 single point (112 atoms, 1 k-point, cell with vacuum): 59 s on 16 vCPUs (AMD EPYC).", "Together these used 23 vCPU-hours.", "These runs were for 4 cuts of its faces together."]}}